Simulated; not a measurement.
{"formula": "KLiTlBr3", "space_group": "P2_1/m", "property": "electric field gradients and quadrupole couplings", "method": {"name": "r²SCAN+rVV10", "program": "dft", "known_error": "In our tests on 74 crystals, 83 quadrupole couplings of various elements lay typically 10% from the measured ones, and within 25% four times in five, though small ones can be far off."}, "notes": ["The gradients are for atoms at rest. Vzz is the tensor's principal value of largest size. A coupling is the size of eQVzz/h, for the isotope's tabulated quadrupole moment Q (Stone, IAEA, INDC(NDS)-0833, 2021). A site's number counts its element's sites in the structure's order.", "Spin–orbit coupling is left out, which can move the gradients at and beside Tl. In our tests it moved some heavy elements' by next to nothing, and Bi's in Bi₂Se₃ by over half.", "We haven't compared a gradient at Tl with measurement, so the known error doesn't cover it.", "The remaining notes are on the crystal's structure and ground state.", "Without spin–orbit coupling, the gap in r²SCAN+rVV10 of a halide of Tl or Pb is typically about 10% too narrow.", "With spin–orbit coupling a gap in r²SCAN+rVV10 is usually too narrow, so it needn't be nearer the real one than the gap without."], "caution": "Some of these results are doubtful; see the notes after them.", "structure": {"cell": {"a": 9.802, "b": 4.296, "c": 9.677, "beta": 94.33}, "sites": [["K", "2e", 0.1458, 0.25, 0.1869], ["Li", "2e", 0.0923, 0.25, 0.5918], ["Tl", "2e", 0.6254, 0.25, 0.1865], ["Br", "2e", 0.1128, 0.25, 0.846], ["Br", "2e", 0.6188, 0.25, 0.8681], ["Br", "2e", 0.8356, 0.25, 0.5234]], "relaxed_in": "r²SCAN+rVV10", "starting_structure": "a calculated one from the Alexandria database"}, "values": {"sites": {"K": {"Vzz_1e21_V_per_m2": 0.91, "asymmetry": 0.6, "isotope": "39K", "quadrupole_coupling_size_MHz": 1.33, "highest_NQR_line_MHz": 0.703}, "Li": {"Vzz_1e21_V_per_m2": 0.048, "asymmetry": 0.9, "isotope": "7Li", "quadrupole_coupling_size_MHz": 0.046, "highest_NQR_line_MHz": 0.026}, "Tl": {"Vzz_1e21_V_per_m2": -5.38, "asymmetry": 0.83}, "Br1": {"Vzz_1e21_V_per_m2": -3.41, "asymmetry": 0.66, "Vzz_axis": "along b", "isotope": "79Br", "quadrupole_coupling_size_MHz": 25.5, "highest_NQR_line_MHz": 13.6}, "Br2": {"Vzz_1e21_V_per_m2": -2.57, "asymmetry": 0.64, "Vzz_axis": "along b", "isotope": "79Br", "quadrupole_coupling_size_MHz": 19.2, "highest_NQR_line_MHz": 10.2}, "Br3": {"Vzz_1e21_V_per_m2": 5.02, "asymmetry": 0.33, "Vzz_axis": "along b", "isotope": "79Br", "quadrupole_coupling_size_MHz": 37.5, "highest_NQR_line_MHz": 19.1}}}, "ground_state": {"method": "r²SCAN+rVV10", "program": "dft", "energy_above_hull_meV_per_atom": 46, "magnetic_order": "none"}, "notes_on_the_results": {"notes": ["By Löwdin's projections, Br1's p orbital along the axis of Vzz holds 1.89 electrons, and the two across it 1.88 each on average; Br2's p orbital along the axis of Vzz holds 1.86 electrons, and the two across it 1.83 each on average; Br3's p orbital along the axis of Vzz holds 1.89 electrons, and the two across it 1.91 each on average. These counts move charge from anions to cations, so they compare only between sites with like neighbours, and to about 0.03 electron. In our tests an imbalance of under 0.2 electron followed the gradient poorly.", "Where the asymmetry is near 1, Vzz's sign and axis say little."]}, "run_times": {"this_property": ["r²SCAN+rVV10 single point with electric field gradients (12 atoms, 90 k-points): 12 s on 16 vCPUs (Intel Xeon).", "r²SCAN+rVV10 single point (12 atoms, 90 k-points): 12 s on 16 vCPUs (Intel Xeon).", "Together these used 6.4 vCPU-minutes."]}}